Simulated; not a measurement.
{"formula": "NaAg2InCl6", "space_group": "R3", "property": "band gap", "method": {"name": "HSE06, without phonons or spin–orbit coupling, but for the values that name the coupling", "program": "dft", "known_error": "In our tests on 80 compounds of Cu or Ag, HSE06 missed the measured gap by 0.35 eV on average, and was usually too narrow."}, "structure": {"cell": {"a": 6.771, "c": 17.877}, "sites": [["Na", "3a", 0, 0, 0], ["Ag", "3a", 0, 0, 0.2018], ["Ag", "3a", 0, 0, 0.7145], ["In", "3a", 0, 0, 0.5075], ["Cl", "9b", 0.0059, 0.7057, 0.5935], ["Cl", "9b", 0.0359, 0.3412, 0.097]], "relaxed_in": "r²SCAN+rVV10", "starting_structure": "a calculated one from the Alexandria database"}, "values": {"band_gap_eV": 3.47, "gap_type": "direct", "valence_top_at": "Γ", "conduction_bottom_at": "Γ", "least_direct_gap_eV": 3.47, "band_gap_with_spin_orbit_eV": 3.41}, "ground_state": {"method": "r²SCAN+rVV10", "program": "dft", "energy_above_hull_meV_per_atom": 12, "band_gap_eV": 2.47, "magnetic_order": "none"}, "notes_on_the_results": {"notes": ["The gap with spin–orbit coupling is HSE06's, less the 0.06 eV that the coupling takes from the gap in r²SCAN on this structure."]}, "run_times": {"this_property": ["HSE06 single point with band energies (10 atoms, 50 k-points, bands at 2 k-points): 14 s on 16 vCPUs (AMD EPYC).", "r²SCAN single point, 2 runs (10 atoms): 12 s (50 k-points) and 27 s (196 k-points) on 4 vCPUs (Intel Xeon).", "r²SCAN single point with band energies, 2 runs (10 atoms, 50 k-points): 10 s (bands at 3 k-points) and 24 s (bands at 40 k-points) on 4 vCPUs (Intel Xeon).", "r²SCAN+SOC single point with band energies (10 atoms, 50 k-points, with a search for the band edges over many further k-points): 31 s on 16 vCPUs (Intel Xeon).", "Together these used 17 vCPU-minutes.", "Of these, the runs added for a study of the band edges with spin–orbit coupling (methods run: r²SCAN, r²SCAN+SOC) used 13 vCPU-minutes.", "A calculation may also rest on runs that weren't added for it."]}}